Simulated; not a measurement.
{"formula": "AgBiP2Se6", "space_group": "R-3", "property": "relaxed structure and ground state", "method": {"name": "revPBE+D3", "program": "dft", "in_general": "The crystal is relaxed with density functional theory in a plane-wave PAW code, using revPBE+D3, with spin. That is revPBE, a GGA functional, with the D3(BJ) correction for dispersion forces. DFT starts from a learned potential's guess (PET-MAD or PET-OMat) where that lies near the starting structure, and from the starting structure too where the guess goes far. A few collinear magnetic orders are tried wherever a moment survives, and the relaxation keeps the starting symmetry unless such an order lowers it. All this is at 0 K, for perfectly ordered crystals, without zero-point energy, spin–orbit coupling or a Hubbard U.", "caveats": ["Spin–orbit coupling, which is left out, may narrow or close this gap. In our tests on 266 insulators with bismuth, pooled over methods from PBE and r²SCAN to hybrids and G₀W₀, it took 0.45 eV off the gap in the median, and up to 1.7."]}, "values": {"volume_Å3_per_atom": 23.83, "density_g_per_cm3": 5.94, "formation_energy_eV_per_atom": -0.162, "band_gap_eV": 1.22, "least_direct_gap_eV": 1.25, "magnetic_order": "none"}, "structure": {"cell": {"a": 6.601, "c": 37.893}, "sites": [["Ag", "6c", 0, 0, 0.0969], ["Bi", "6c", 0, 0, 0.4113], ["P", "6c", 0, 0, 0.2209], ["P", "6c", 0, 0, 0.2805], ["Se", "18f", 0.0098, 0.3833, 0.6295], ["Se", "18f", 0.005, 0.6418, 0.8686]], "relaxed_in": "revPBE+D3", "starting_structure": "a measured one from the Crystallography Open Database", "before_relaxation": {"space_group": "R-3", "cell": {"a": 6.652, "c": 39.615}, "sites": [["Ag", "6c", 0, 0, 0.0944], ["Bi", "6c", 0, 0, 0.412], ["P", "6c", 0, 0, 0.2221], ["P", "6c", 0, 0, 0.279], ["Se", "18f", 0.0012, 0.3761, 0.6278], ["Se", "18f", 0.0098, 0.6437, 0.8712]]}}, "measured": ["Measured at an unlisted temperature: a = 6.652 Å and c = 39.615 Å (Gave et al., Inorganic Chemistry, 2005; COD 4327327). The relaxed volume is 5.8% smaller. In the measured cell, the relaxed fractional coordinates put every atom within 0.11 Å of its measured place."], "notes_on_the_results": {"notes": ["Relaxed AgBiP₂Se₆: space group R-3, 20 atoms in the primitive cell, 23.83 Å³ per atom, 5.94 g/cm³", "Neighbours: Ag has 6 Se (3 at 2.72 and 3 at 3.03 Å) [AgSe₆ octahedron, uneven bonds, angles 70 to 99°]. Bi has 6 Se (3 at 2.94 and 3 at 2.95 Å) [BiSe₆ octahedron, angles 78 to 95°]. P1 has 3 Se at 2.21 Å and 1 P at 2.26 Å. P2 has 3 Se at 2.20 Å and 1 P at 2.26 Å. Se1 has 1 P at 2.20 Å, 1 Bi at 2.94 Å and 1 Ag at 3.03 Å. Se2 has 1 P at 2.21 Å, 1 Ag at 2.72 Å and 1 Bi at 2.95 Å. The shortest Ag–Bi distance is 3.88 Å.", "The strongest bonds, judged by their lengths, form layers, and the shortest contact between those is Se–Se at 3.42 Å.", "DFT ends in this structure both from the starting structure and from a learned potential's guess.", "Formation energy: −0.162 eV per atom, from fcc Ag (space group Fm-3m), rhombohedral Bi (space group R-3m), black P (space group Cmce; measured enthalpies usually start from red P or else from white P, which lies higher) and trigonal Se (space group P3_121).", "Magnetism: no moments survive from a start with parallel spins.", "Band gap (revPBE+D3): 1.22 eV, indirect, from a point near k = (0.1, 0, 0) to Γ. At their nearest, the two edges' k-points lie 0.11 Å⁻¹ apart. The least direct gap is 1.25 eV, at Γ. Spin–orbit coupling, which is left out, may narrow or close this gap. In our tests on 266 insulators with bismuth, pooled over methods from PBE and r²SCAN to hybrids and G₀W₀, it took 0.45 eV off the gap in the median, and up to 1.7. Here k is in the reciprocal axes of the conventional cell."]}, "run_times": {"this_calculation": ["revPBE+D3 single point, 2 runs (20 atoms, 25 k-points, spin-polarised): 13 to 14 s each on 4 vCPUs (AMD EPYC).", "revPBE+D3 relaxation, 4 runs (20 atoms): from 9 s (25 k-points, 2 steps) to 24 s (25 k-points, 9 steps) on 4 vCPUs (AMD EPYC), summing to 58 s.", "revPBE+D3 relaxation (20 atoms, 98 k-points, 4 steps): 22 s on 16 vCPUs (AMD EPYC).", "revPBE+D3 single point with band energies (20 atoms, 25 k-points, bands at 50 k-points): 8 s on 16 vCPUs (AMD EPYC).", "revPBE+D3 single point with band energies, 2 runs (20 atoms, 25 k-points): 10 s (bands at 15 k-points) and 12 s (bands at 18 k-points) on 4 vCPUs (AMD EPYC).", "s-dftd3, D3 dispersion energies at several volumes (20 atoms): 1 s on 4 vCPUs (AMD EPYC).", "Together these used 15 vCPU-minutes."]}}